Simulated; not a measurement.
{"formula": "RbY(TeO3)2", "space_group": "Pnma", "property": "band gap", "method": {"name": "HSE06, without phonons or spin–orbit coupling, but for the values that name the coupling", "program": "dft", "known_error": "In our tests on crystals other than halides to which it gave 4 to 6 eV, HSE06 missed 14 measured band gaps by 0.4 eV on average, nearly always too narrow, and 28 edges of absorption by as much, either way."}, "notes": ["The change that spin–orbit coupling makes to the gap is from HSE06 made self-consistent with it."], "structure": {"cell": {"a": 13.821, "b": 6.062, "c": 8.679}, "sites": [["Rb", "4c", 0.1338, 0.25, 0.0045], ["Y", "4c", 0.4073, 0.25, 0.7875], ["Te", "4c", 0.1954, 0.25, 0.506], ["Te", "4c", 0.4232, 0.25, 0.2165], ["O", "4c", 0.3273, 0.25, 0.5571], ["O", "4c", 0.4778, 0.25, 0.0203], ["O", "8d", 0.0081, 0.5143, 0.8003], ["O", "8d", 0.1985, 0.0131, 0.3691]], "relaxed_in": "r²SCAN", "starting_structure": "a measured one from the Crystallography Open Database"}, "values": {"band_gap_eV": 4.29, "gap_type": "direct", "valence_top_at": "Γ", "conduction_bottom_at": "Γ", "least_direct_gap_eV": 4.29, "band_gap_with_spin_orbit_eV": 4.28, "least_direct_gap_with_spin_orbit_eV": 4.28}, "ground_state": {"method": "r²SCAN", "program": "dft", "energy_above_hull_meV_per_atom": 0, "band_gap_eV": 3.5, "band_gap_with_spin_orbit_eV": 3.49, "magnetic_order": "none"}, "run_times": {"this_property": ["HSE06 single point with band energies (40 atoms, 8 k-points, bands at 4 k-points): 28 s on 32 vCPUs (AMD EPYC).", "HSE06 single point (40 atoms, 6 k-points): 22 s on 16 vCPUs (AMD EPYC).", "HSE06+SOC single point (40 atoms, 6 k-points): 83 s on 32 vCPUs (AMD EPYC).", "Together these used 65 vCPU-minutes."]}}